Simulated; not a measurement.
{"formula": "Na3Rh(NO2)6", "space_group": "R-3m", "property": "lattice thermal conductivity", "of": {"temperature_K": 600}, "method": {"name": "the phonons' Boltzmann equation with three-phonon, four-phonon and isotope scattering, and wave-like tunnelling between branches, on forces from r²SCAN", "program": "The DFT code, phono3py 4.13 and FourPhonon 1.3, with our own scripts for the force constants", "known_error": "In our tests near 300 K, some in PBEsol, crystals that were too anharmonic for this method or had imaginary modes came out at 0.3 to 4 times the measured value."}, "notes": ["An element's sites are numbered in the order in which the structure lists them.", "Wavevectors q are in the reciprocal axes of the conventional cell.", "The remaining notes are on the crystal's structure and ground state.", "In our tests on compounds of Rh, Ir, Pd, Pt or Au with oxygen or a halogen, the gap in r²SCAN was typically 30 to 50% narrower than HSE06's, which may itself be too wide."], "caution": "Some of these results are doubtful; see the notes after them.", "structure": {"cell": {"a": 7.945, "c": 14.718}, "sites": [["Na", "3a", 0, 0, 0], ["Na", "6c", 0, 0, 0.2328], ["Rh", "3b", 0, 0, 0.5], ["N", "18h", 0.1259, 0.8741, 0.5773], ["O", "18h", 0.1244, 0.8756, 0.6607], ["O", "18h", 0.1283, 0.8717, 0.1291]], "relaxed_in": "r²SCAN", "starting_structure": "a measured one from the Crystallography Open Database"}, "values": {"conductivity_W_per_m_K": null}, "ground_state": {"method": "r²SCAN", "program": "dft", "energy_above_hull_meV_per_atom": 65, "magnetic_order": "none"}, "notes_on_the_results": {"notes": ["The conductivity isn't settled, since the calculation gives its phonons a mean width of 34.9% of their frequencies, counting none as over 100%, which is too wide for the method, whose limit is 8%. That width may be the method's error, since the crystal has stiff bonds, with phonons up to 1535 cm⁻¹, and where such bonds swing, as in a molecular ion, this method can overstate four-phonon scattering. Without four-phonon scattering, whose calculated rates are unsure once they are so high, the mean width would be 6.9%. The fitted force constants give no imaginary phonon.", "The solution itself came to 0.90 W/(m K), as a mean over directions. That and the figures below may be far off, and count as no values. In our tests, crystals that were too anharmonic mostly came out at 0.4 to 0.9 times their measured conductivities, but CuI at 4 times. The force constants were fitted to the forces in 64 randomly displaced supercells, with Born charges found by perturbation theory with r²SCAN.", "By direction, the solution came to 0.69 W/(m K) in the plane of a and b, and 1.32 along c.", "The heat capacity is 2.86 MJ/(m³ K). In displacements as large as classical thermal motion's, the cubic forces are 21% of the harmonic ones. The strongest bonds set that figure, which says little of a loosely held atom. Over all the modes, most of which carry little heat, the phonons' widths are on average 34.9% of their frequencies, and would be 6.9% without four-phonon scattering. Four-phonon collisions make 47% of the scattering of those that carry the heat.", "Half of the heat is carried by phonons below 45 cm⁻¹, and nine tenths below 136, in a spectrum that reaches 1535 and whose widest gap runs from 874 to 1341. Half is carried by free paths of over 2.2 nm, in modes that hold 0.53% of the heat capacity. Half is carried by phonons that are faster than 2.5 km/s, and half by those that live longer than 0.79 ps. These medians follow whichever modes still carry the heat, so more scattering can raise them.", "By frequency, in steps of 25 cm⁻¹ from zero, the shares of the heat are 11, 46, 24, 6, 2, 2, 1, 1 and 3%, with 4% above 225. By branch, counted from the lowest at each wavevector, the first 6 carry 29, 30, 4, 20, 1 and 2%, and the other 60 together 15%.", "These are the 8 modes with the largest shares of the heat on this mesh of 225 wavevectors, each with its number of equivalent wavevectors, its frequency, speed and lifetime, and their joint share: branch 4 at q = (0, 0, 1/3), ×2, 36 cm⁻¹, 4.6 km/s, 3.8 ps, 8.2%; branch 2 at q = (1/5, 0, 0), ×6, 27 cm⁻¹, 2.9 km/s, 2.0 ps, 6.3%; branch 1 at q = (0, 1/5, 1/3), ×6, 30 cm⁻¹, 2.6 km/s, 2.8 ps, 6.0%; branch 2 at q = (1/5, 0, 1/3), ×6, 30 cm⁻¹, 2.5 km/s, 2.7 ps, 5.3%; branch 1 at q = (1/5, 0, 0), ×6, 21 cm⁻¹, 2.4 km/s, 2.2 ps, 4.9%; branch 4 at q = (0, 1/5, 1/3), ×6, 55 cm⁻¹, 4.0 km/s, 0.76 ps, 3.7%; branch 4 at q = (1/5, 0, 1/3), ×6, 58 cm⁻¹, 3.7 km/s, 0.76 ps, 3.1%; branch 2 at q = (0, 1/5, 1/3), ×6, 34 cm⁻¹, 2.5 km/s, 1.6 ps, 3.1%. The modes nearest Γ also stand for the longer waves that the mesh misses, so their shares, and those of the lowest frequencies, depend on the mesh. The four-phonon rates are sampled at random, so the lifetime and share of a mode that is scattered mostly that way can be far off.", "It would be 54% higher without four-phonon scattering, the same with one isotope of each element, and the same by relaxation times. Tunnelling between modes gives 77% of it, or 0.70 W/(m K), which is left out of the shares of the heat above. Our own correction for the longest sound waves, which phono3py's mesh samples poorly, gives 4% of the conductivity. In grains of 100 nm, whose walls scatter every phonon, it is 0.89 W/(m K), or 99% as much. That includes 0.70 W/(m K) of tunnelling, which was calculated again with the walls' scattering added to the modes' widths. Of the heat in those grains, tunnelling aside, half is carried below 47 cm⁻¹ and nine tenths below 145, and the lowest three branches carry 64%. With tunnelling, the conductivity within such a grain is 0.69 W/(m K) along a, 0.69 along b and 1.31 along c. Tunnelling isn't calculated again for the mean values without four-phonon scattering and with one isotope of each element, but is held at 0.70 W/(m K).", "By the fitted force constants, the lowest optical mode at Γ is 29 cm⁻¹, moving the atoms mostly perpendicular to c, with 84% of its kinetic energy on O (77% on O1) and 16% on N; and the lowest mode of the waves that double the cell, at q = (1/2, 0, 1/2), is 37 cm⁻¹, moving the atoms mostly perpendicular to c, with 46% of its kinetic energy on O (33% on O1 and 14% on O2), 20% on Rh, 18% on N and 16% on Na (16% on Na2). Under 40 cm⁻¹ the fit can be off by tens of cm⁻¹, and can hide a weak instability. A mode can be low because its atoms are heavy, so these shares needn't show which atom is held most loosely.", "At 600 K its phonons are strongly damped. Heat then also shifts their frequencies, which is left out, and can change the value by a third or more. The widths and the four-phonon share may be too high, and the conductivity too low, since the crystal has stiff bonds, with phonons up to 1535 cm⁻¹, and where such bonds swing, as in a molecular ion, this method can overstate four-phonon scattering.", "In its harmonic spectrum, by frozen waves, a mode at Γ or on the zone's boundary is too soft, beside the calculation's noise, to be sure of its frequency or that it's real."]}, "run_times": {"this_property": ["Drawing of randomly displaced supercells: 3 s on 4 vCPUs (AMD EPYC).", "r²SCAN single point, 58 runs: from 7 s (66 atoms, 2×2×2 k-mesh) to 18 s (88 atoms, 2×2×2 k-mesh) on 16 vCPUs (AMD EPYC), summing to 10 min.", "r²SCAN single point, 10 runs: from 14 s (88 atoms, 2 k-points) to 28 s (66 atoms, 4 k-points) on 4 vCPUs, summing to 3.7 min.", "r²SCAN DFPT permittivity and Born charges with their ground state (22 atoms, 50 k-points, further k-points of its own for the field's response): 13 s on 16 vCPUs (AMD EPYC).", "phono3py and FourPhonon, phonon Boltzmann transport with three-phonon scattering and randomly sampled four-phonon processes, after a fit of force constants to given forces (22 atoms, 225 three-phonon q-points): 3.3 min on 16 vCPUs (AMD EPYC).", "Together these used 4.0 vCPU-hours."]}}